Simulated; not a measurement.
{"film": "amorphous In–Ga oxide (In:Ga = 1:2)", "defect": "one added F", "series": "Added F atoms in amorphous In–Ga oxide (In:Ga = 1:2), from site to site", "method": "Plane-wave PAW DFT in our DFT code, at the one k-point (¼, ¼, ¼) and at the film's own fixed lattice. r²SCAN found the structures, with the middle of a smooth cutoff at 330 eV in the searches and then at 540 eV. HSE06, DD-PBE0 and HISS are single points at those structures, at 510 eV. DD-PBE0 has 1/ε∞ = 0.284 of exact exchange, by the film's calculated ε∞, and HISS is a double range-separated hybrid. An even number of electrons was relaxed without spin, and then tested for a lower magnetic state in r²SCAN, but not in the hybrids. \"HSE06, relaxed\" is no single point, but has each structure converged again in HSE06. At each charge DFT relaxed starting structures about the site. Where a first round of those gave a form of the wanted sort, with an even number of electrons, a learned potential proposed more. The lowest form of that sort was taken, which needn't be the lowest in the cell. Where hops were searched, it then settled, step by step, into any lower minimum that it reaches with its charge kept, either over less than 0.2 eV or, if that minimum is no hop away, by a way no higher than its lowest hop. The film wasn't annealed about it. Only the ion F⁻ was searched, between the film's atoms or in the place of an O that it pushes out. The first starts lay within about 3.5 Å of the chosen O, and were followed wherever they relaxed to. A formation energy has the Fermi level at the same method's conduction edge, counts F from ½F₂ at rest, and has Kumagai and Oba's correction for a charge's images. The edges are from a 2×2×2 mesh through Γ. Electrons that spread over more than a quarter of the atoms are the band's, and give no value. Atoms' charges and spins, lengths and harmonic wavenumbers are r²SCAN's, the last with all but the defect's own atoms held. A free energy adds the ideal gases, those atoms' modes and an O₂'s spin states, less the chosen O's three modes for each O of the film that those atoms include or replace, and no other change in the film's vibrations or edges. To see whether the glass itself had relaxed, each of r²SCAN's forms was undone and relaxed, which can miss a gain. A form one hop away wasn't, and may include one. It's the end of a hop that was recorded, and others may end lower. In, Ga and Zn count as bonded to O, F or N within 2.65, 2.35 and 2.5 Å, and to Cl within 0.35 more. Two anions are bonded within 2.1 Å, or 2.3 with Cl. A metal's count of O leaves out an added O₂. Its bond to O is broken or made if it passes that length by 0.15 Å on both sides. Coordinates are in Å from the middle of the defect's anions, or from the O that has most of a lone hole, as are a form's distances to the chosen site and to other forms. The film's change leaves out any atom that is added or taken out, with its bonds.", "film's_making": "The film is modelled by 8 cubic, periodic and stoichiometric cells of 180 atoms, with no surface and no hydrogen of their own. A learned potential cooled each from a melt, at 10 K/ps from 1,900 to 700 K, at no pressure. r²SCAN relaxed the cells to zero pressure, though a cube keeps a shear stress of about 1 GPa, and aged them: it put a vacancy (neutral, and +2) or a proton at each O, or a hydride beside each metal atom, relaxed, undid that and relaxed again, and kept any form that was over 0.04 eV lower with no O–O or metal–metal bond. A wider search can still find lower ones. A sputtered or ALD film isn't made so, and its structure may differ.", "known_errors": "At 30 sites of ten such defects in three compositions, r²SCAN's search was repeated with up to twice the starts and other random shakes. Of their 55 forms, 51 kept their energy within 0.05 eV. The other four differed by 0.3 to 0.5 eV (20 to 35% of r²SCAN's mean gap), two each way, so a search can miss a lower form. In cells four times as large, relaxed again in r²SCAN at the lower cutoff and with no new search, 55 formation energies moved by 0.13 eV, and 39 levels by 0.12 (root mean squares; both about 9% of that gap). Those of charged added O, of two holes and of two trapped electrons moved by up to 0.5. At the same structures, 16 r²SCAN levels differed in VASP by 0.04 eV, and 47 formation energies by 0.08 (root mean squares; 3 and 6% of that gap).", "lab_check": "No energy or level of this defect in an amorphous film was compared with a measurement, so those and their trends with composition are unchecked. In crystals, the enthalpies of making ZnF₂ and GaF₃ from their metals' oxides and F₂, with O₂ given off, were compared with measured ones, at 298 K and with r²SCAN's harmonic modes. HSE06's were 2.5% off (0.05 eV for each F; a root mean square), within our bar of 0.2 eV, r²SCAN's and DD-PBE0's 3%, and HISS's 6%. HSE06's gap of amorphous InGaZnO₄ is 21% under measured ones, and DD-PBE0's and HISS's are 8 to 9% over.", "cell": {"atoms": "In24 Ga48 O108", "side_Å": 13.11, "film's_density_g/cm³": 5.82}, "site": "cell 7, site 131, an O that was chosen at random, apart from its cell's others", "cell's_gap_eV": {"r²SCAN": 1.77, "HSE06": 2.87, "DD-PBE0": 3.91, "HISS": 3.87, "HSE06, relaxed": 2.91}, "calculated_static_permittivity_in_the_correction": 12.8, "charges": [{"charge": "−1", "starting_structures": "45", "it_is": "a fluoride ion", "its_anions": [{"atom": "F", "its_metals_(and_how_many_O_each_has)": "Ga at 1.98 Å (4 O), In at 2.17 Å (5 O), In at 2.29 Å (5 O)", "Bader_charge_e": -0.8}], "from_the_chosen_site_Å": 3.3, "film's_change": {"furthest_move": "O by 0.72 Å", "move_over_0.5_Å": "2 O", "bonds_broken": "1 Ga–O", "bonds_made": "1 Ga–O"}, "atoms_within_3.5_Å_xyz": "F 0.00 0.00 0.00; Ga -0.77 0.19 1.81; In -1.89 -0.46 -0.96; In 2.24 -0.18 0.46; O 1.02 -0.30 2.18; O -2.25 0.75 0.77; O 1.97 1.25 -1.13; O 1.62 -1.87 -0.81; O -0.90 1.31 -2.09; Ga 0.49 2.32 -1.38; O -1.62 -2.42 -0.06; O -0.51 3.10 -0.07; Ga 0.53 -2.11 -2.28; O -1.18 -1.49 -2.61; O -1.68 -1.33 2.44; Ga -2.26 2.50 0.31", "its_own_atoms'_wavenumbers_cm⁻¹": [440, 382, 196], "formation_energy_eV": {"r²SCAN": -3.11, "HSE06": -3.0, "DD-PBE0": -3.48, "HISS": -3.58, "HSE06, relaxed": -3.04}, "of_which_the_images'_correction_in_r²SCAN_eV": 0.09, "to_add_for_a_free_energy_eV": {"against": "1 bar of F₂", "100 °C": 0.34}}], "notes": ["At charge −1, this is the form into which it settled while its hops were searched, 0.02 eV under the first search's lowest in r²SCAN.", "At charge −1, the film doesn't go back once the defect is undone, but in r²SCAN stays 0.09 eV over where it began."], "note_on_the_runs": "A run of rough relaxations has up to four, with the time of all and the steps of the longest.", "run_times": ["rough r²SCAN relaxations of a search, in our DFT code, 14 runs (180 to 181 atoms): 127 to 1,616 s each on 4 vCPUs (AMD EPYC, Intel Xeon).", "relaxations with a learned potential, and not DFT (181 atoms): 8 s on one shared H100.", "r²SCAN relaxation and single point, in our DFT code, 3 runs (180 to 181 atoms): 233 to 312 s each on 8 vCPUs (AMD EPYC, AMD EPYC 9755).", "single points in HSE06, DD-PBE0, HISS, with the search for lower states, in our DFT code, 2 runs (181 atoms): 45 to 51 s each on one H100.", "HSE06 relaxation and single point, in our DFT code, 2 runs (181 atoms): 23 to 27 s each on one H100.", "r²SCAN force constants by finite differences, in our DFT code, 3 runs (180 to 181 atoms): 188 to 343 s each on 8 vCPUs (AMD EPYC, Intel Xeon 6975P-C).", "the molecule F₂ in each method, with its modes, in our DFT code (2 atoms): 392 s on 8 vCPUs (Intel Xeon).", "rough r²SCAN relaxations of a search, in our DFT code (180 atoms): 8 s on one H200.", "r²SCAN relaxation and single point, in our DFT code (180 atoms): 14 s on one H200.", "single points in HSE06, DD-PBE0, HISS, with the search for lower states, in our DFT code (180 atoms): 48 s on one H200.", "HSE06 relaxation and single point, in our DFT code (180 atoms): 20 s on one H200.", "single points in r²SCAN, HSE06, DD-PBE0, HISS, with the search for lower states, in our DFT code (180 atoms): 136 s on one H200.", "single points in HSE06, with the search for lower states, in our DFT code (180 atoms): 41 s on one H200."]}